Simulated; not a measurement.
{"property": "adsorption energy", "adsorbate": "AlMe2(OiPr)", "adsorbate_name": "isopropoxodimethylaluminium", "adsorbate_formula": "C5H13AlO", "surface": "bare CoSi₂(111), ending in a Si–Co–Si trilayer", "series": ["Adsorption of compounds of Al on bare CoSi₂(111), ending in a Si–Co–Si trilayer, changing the ligands", "Adsorption of AlMe2(OiPr) on bare silicides and aluminides, changing the compound"], "definition": "The energy of the slab with one adsorbate, less those of the relaxed clean slab and the free adsorbate, so that a negative one means binding. It has no zero-point, thermal or spin–orbit term.", "method": "Plane-wave PAW DFT, with a dipole correction and Gaussian smearing of 0.2 eV, extrapolated to none. r²SCAN+rVV10 relaxed the slabs at a cutoff of 570 eV with a shifted 3×3 mesh. rev-vdW-DF2 and vdW-DF2 each relaxed the lowest structure and its references again, with no search of its own (so a looser form may be lower in it) and with the slab scaled to its own lattice, at 510 eV (570 for vdW-DF2). The free adsorbate is in a box, at Γ with 0.01 eV of smearing, relaxed from a conformer that the learned potential OrbMol chose. The DFT code's cutoffs are the middle of a smooth edge, and its single points have its search for lower electronic states. The slab's runs have no spin.", "slab": "The slab was cut from the bulk crystal, with 3 Si–Co–Si trilayers. The lowest is held at the bulk's places. Its cell has 54 Si and 27 Co, and one adsorbate on one side, which is 0.91 per nm².", "search": "The learned potential PET-MAD with D3 and another learned potential proposed poses from 240 starts and 48 further moves. DFT took a few steps in 13 trials, and went on to relax 5. The search was for the whole molecule, and didn't look for its reactions, whose products may lie much lower. Starts were put in contact, so a barrier may lie between the gas and a structure here.", "known_errors": "This sort of face wasn't checked against measurements. On others r²SCAN+rVV10 mostly bound small adsorbates too strongly, with mean errors of 23% for atoms, radicals and CO on bare metals, 31% for other molecules there and 41% on bare conducting compounds. Against the RPA on its own structures, on Cu, Ru, Mo and TiN, r²SCAN+rVV10 bound molecules more strongly by 0.42 eV on average (44%, in 38 cases), and atoms and radicals by 0.45 eV (12%, in 17). rev-vdW-DF2 did so by 21% and 13%. In 70 random cases, two searches that were at least as thorough as this one differed by over 0.05 eV in five (by up to 1.2 eV, or about 50%), and in a sixth only one of them found a minimum with the molecule whole. So a lower structure is missed in a few per cent or more. In 25 cases, 1.3 to 2 times the area moved the energy by 0.02 eV on average (1%), and 0.19 at most. On ten metallic faces two more held layers moved CO's and O's energies by 0.06 eV on average (2%), and by 0.13 at most.", "notes": ["The energies count from a single molecule, but its vapour can be largely dimers or larger clusters, from which it would bind less strongly."], "adsorption_energy_eV": {"r²SCAN+rVV10": -2.42, "rev-vdW-DF2": -2.09, "vdW-DF2": -1.26}, "agreement": "The 3 functionals agree on the sign. They span 1.16 eV, or 48% of r²SCAN+rVV10's value.", "lower_product_from_another_start": {"about": "So in r²SCAN+rVV10 the whole adsorbate is at best metastable. The barrier to this wasn't calculated and may be high, and other products may lie lower.", "binding": "It is split into C4H10AlO (bonded to the surface's Co and Si) and CH3 (bonded to the surface's Si). Within the adsorbate 1 Al–C bond opened.", "energy_from_the_same_zero_eV": {"r²SCAN+rVV10": -3.21, "rev-vdW-DF2": -2.77, "vdW-DF2": -1.75}}, "log10_of_the_desorption_rate_per_s": {"about": "Only an estimate, which takes the binding energy for the barrier. Its prefactor of 1e16 per second is assumed, and could be off by two or three powers of ten. Each 0.1 eV of error in the energy is about another, and r²SCAN+rVV10 mostly binds too strongly, so the true rate is probably higher, and may lie outside the range. A reaction may come first.", "150 °C": {"r²SCAN+rVV10": -13, "range_over_the_functionals": [-13, 1]}, "300 °C": {"r²SCAN+rVV10": -5, "range_over_the_functionals": [-5, 5]}}, "in_r²SCAN+rVV10": {"geometry": {"about": "A bond here is a distance within 0.4 Å of the sum of two covalent radii, or 0.3 Å with H.", "binding": "Its O is bonded to 1 Si of the surface; its Al is bonded to 1 Co of the surface.", "bonds_to_the_surface": {"adsorbate O (which had bonds to 1 C and 1 Al) to surface Si": {"ang": [1.73], "bond_index_ICOBI": [0.6]}, "adsorbate Al (which had bonds to 2 C and 1 O) to surface Co": {"ang": [2.61], "bond_index_ICOBI": [0.26]}}, "height_of_its_lowest_O_over_the_outermost_Si_ang": 1.72, "its_most_changed_bonds_free_and_adsorbed_ang": {"Al–O": [[1.698, 1.913]], "C–O": [[1.416, 1.483]], "Al–C": [[1.94, 1.981], [1.949, 1.981]]}, "largest_move_in_the_slab_but_for_H_ang": {"Co": 0.12}, "shortest_distance_to_its_periodic_images_ang": 4.99}, "parts_of_the_energy_eV": {"straining_the_slab": 0.08, "straining_the_adsorbate": 1.55, "between_its_periodic_images_without_the_slab": -0.01, "joining_the_two_in_those_shapes": -4.04}, "rVV10's_term_within_the_whole_eV": -0.61, "bader_charges_e": {"net_on_the_adsorbate's_atoms": -0.12, "at_its_closest_bonds_before_and_after": {"adsorbate O (which had bonds to 1 C and 1 Al)": [-1.43, -1.49], "surface Si": [0.41, 1.07], "adsorbate Al (which had bonds to 2 C and 1 O)": [2.4, 2.32], "surface Co": [-1.02, -1.45]}}, "dipole_of_the_free_adsorbate_debye": 0.88, "work_function_clean_and_covered_eV": [5.33, 4.67], "d_band_centre_of_the_clean_site_from_the_fermi_level_eV": {"Co": -1.27}, "other_relaxed_structures": [{"binding": "Its O is bonded to 1 Si of the surface; its Al is bonded to 1 Co of the surface.", "closest_bonds": ["adsorbate O (which had bonds to 1 C and 1 Al) to surface Si, 1.75 Å", "adsorbate Al (which had bonds to 2 C and 1 O) to surface Co, 2.57 Å"], "energy_from_the_same_zero_eV": -2.25}], "structure": {"about": "In Å, from the slab's nearest atom, with z along the outward normal.", "cell_ang": [[11.259, 0.0, 0.0], [-5.629, 9.75, 0.0], [0.0, 0.0, 32.0]], "adsorbate": ["Al 1.74 1.01 2.02", "C 1.33 2.66 3.04", "H 1.20 2.36 4.09", "H 0.42 3.19 2.73", "H 2.15 3.38 3.02", "C 2.96 -0.16 3.05", "H 4.00 0.19 3.02", "H 2.96 -1.21 2.74", "H 2.64 -0.11 4.10", "C -1.55 0.60 3.43", "C -0.92 -0.51 2.63", "C -0.27 -1.59 3.47", "O 0.10 0.07 1.73", "H -2.37 0.20 4.02", "H -1.95 1.37 2.76", "H -0.83 1.06 4.10", "H -1.66 -0.96 1.96", "H 0.21 -2.33 2.83", "H 0.48 -1.17 4.14", "H -1.03 -2.09 4.06"], "nearest_atoms_of_the_slab": ["Si 0.00 0.00 0.00", "Co 1.90 1.09 -0.59", "Si 1.88 3.24 0.02", "Si 3.75 0.01 0.02", "Si -1.88 -3.26 0.00", "Si -3.77 0.01 0.00", "Co -1.89 1.08 -0.74", "Co 0.00 -2.18 -0.73", "Si -1.88 3.25 -0.02", "Si -1.89 -1.10 -1.40", "Si 1.87 -3.25 -0.02", "Co -3.76 -2.17 -0.62", "Co 0.01 4.33 -0.62", "Co 3.76 -2.16 -0.62", "Si 0.02 2.17 -1.40", "Si 1.89 -1.07 -1.40"]}}, "as_the_other_functionals_relaxed_it": {"rev-vdW-DF2": {"lattice_longer_by_percent": 0.8, "bond_from_its_O_to_Si_ang": 1.75}, "vdW-DF2": {"lattice_longer_by_percent": 3.1, "bond_from_its_O_to_Si_ang": 1.78}}, "orbital_levels_from_the_vacuum_eV": {"about": "An empty level within 1.2 eV of the vacuum is left out.", "r²SCAN+rVV10": {"free_adsorbate": {"highest_filled": -6.43}}}, "runs_below": "They are those on the slab with its adsorbate, and any that ran out of memory. The references' had like inputs, and are left out with their warnings. The first steps were stopped after six on purpose, which the DFT code can call a failure.", "run_times": ["run in the DFT code that needed more memory, 2 runs: 39 to 491 s each on 8 vCPUs (AMD EPYC).", "relaxations with a learned potential, and not DFT (101 atoms): 24 s on one shared H100.", "search for poses with the learned potential PET-MAD-S 1.6.0 and D3 (101 atoms): 1,940 s on 16 vCPUs (AMD EPYC).", "r²SCAN+rVV10 first steps from several poses in the DFT code, 4 runs (101 atoms): 936 to 1,495 s each on 8 vCPUs (AMD EPYC, Intel Xeon).", "r²SCAN+rVV10 relaxation, 5 runs (101 atoms): 369 to 1,292 s each on 8 vCPUs (AMD EPYC, Intel Xeon).", "r²SCAN+rVV10 single point (101 atoms): 412 s on 16 vCPUs (AMD EPYC).", "r²SCAN+rVV10 single point, 2 runs (101 atoms): 319 to 516 s each on 8 vCPUs (AMD EPYC).", "rev-vdW-DF2 relaxation, 2 runs (101 atoms): 367 to 1,556 s each on 8 vCPUs (AMD EPYC, Intel Xeon).", "rev-vdW-DF2 single point, 2 runs (101 atoms): 84 to 96 s each on 8 vCPUs (AMD EPYC).", "vdW-DF2 relaxation, 2 runs (101 atoms): 1,124 to 2,434 s each on 8 vCPUs (AMD EPYC, Intel Xeon).", "vdW-DF2 single point, 2 runs (101 atoms): 160 to 215 s each on 8 vCPUs (AMD EPYC, Intel Xeon)."]}